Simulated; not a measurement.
{"formula": "Sc9Sn3N2", "space_group": "P-3m1", "property": "orbital make-up of the electronic states", "method": {"name": "r²SCAN, with Löwdin's projections of the states", "program": "our DFT code", "known_error": "In our tests on 61 crystals, our DFT code and VASP agreed within 0.05 eV on a centre and 1 point on a share nine times in ten, but another choice of orbitals often changes a share by 10 to 60% of itself, and typically moves a centre by 0.1 eV, or by 0.3 for an early metal's d and 0.7 for a metal's p."}, "notes": ["Our DFT code projects the states on free atoms' orbitals, made orthogonal by Löwdin's method, and our own script averages over energy, so counts and shares are approximate.", "A shell's centre is the mean energy of the middle 80% of its filled states, over all its element's atoms, and its marks are the means around their 10% and 90% points. Its count includes its share of the bonds, so a formally empty shell has one too.", "What a shell has below the lowest energy that is counted, as in the 2s bands of N, O and F, is left out, so its count can be short.", "Energies are from the Fermi level, and states are counted down to −12 eV, or −17 for Sn 5s. A shell may have gaps between its marks, so its centre is a mean and needn't be a level. Weight in a distant band can pull a mark far out, and the centre too.", "Densities of states are of both spins, and are converged to about 5%, except beside narrow peaks and in dips. Those at the Fermi level are averaged over about 0.1 eV, so beside a steep edge they take in its tail.", "The rest of the states lies in shells that aren't named, such as most elements' outer s, or in no orbital, as between the atoms. Most metals' empty p shells aren't projected on, so their neighbours' counts and shares take in part of that weight.", "The d shell of Sc is wide enough to take in part of the neighbours' states, so its weight in the filled states and at the Fermi level can be too high.", "These states are calculated without spin–orbit coupling, which would split Sn 5p."], "caution": "The crystal's structure or ground state is in some doubt; see the notes after the results.", "values": {"filled_shells": {"Sc 3d": {"electrons_per_atom": 1.8, "centre_eV": -2.07, "lower_mark_eV": -5.5, "upper_mark_eV": -0.2}, "Sn 5s": {"electrons_per_atom": 1.4, "centre_eV": -8.32, "lower_mark_eV": -8.9, "upper_mark_eV": -6.6}, "Sn 5p": {"electrons_per_atom": 3.4, "centre_eV": -2.92, "lower_mark_eV": -4.6, "upper_mark_eV": -1.9}, "N 2p": {"electrons_per_atom": 4.2, "centre_eV": -4.71, "lower_mark_eV": -5.5, "upper_mark_eV": -3.4}}, "states_at_the_fermi_level_per_eV_per_atom": 0.64, "mean_states_per_eV_per_atom_in_ranges_from_the_fermi_level": {"−1.5 to 0 eV": 0.4, "−0.3 to 0 eV": 0.61, "0 to 0.3 eV": 0.78, "0 to 1.5 eV": 1.04}, "shares_at_the_fermi_level_percent": {"Sc 3d": 89, "Sn 5p": 3, "N 2p": 1, "the rest": 7}, "states_at_the_fermi_level_per_eV_per_atom_of_its_element": {"Sc 3d": 0.88, "Sn 5s": 0.004, "Sn 5p": 0.087, "N 2p": 0.043}}, "structure": {"cell": {"a": 6.325, "c": 7.749}, "sites": [["Sc", "3e", 0.5, 0, 0], ["Sc", "6i", 0.1679, 0.8321, 0.3299], ["Sn", "1a", 0, 0, 0], ["Sn", "2d", "1/3", "2/3", 0.6636], ["N", "2d", "1/3", "2/3", 0.1621]], "relaxed_in": "r²SCAN", "starting_structure": "a calculated one from the Alexandria database"}, "ground_state": {"method": "r²SCAN", "program": "our DFT code", "energy_above_hull_meV_per_atom": 17, "magnetic_order": "ferromagnetic", "kind_of_order_is_decided_in_this_method": false}, "notes_on_the_results": {"notes": ["Within 1.5 eV of the Fermi level the density of states, per eV and atom and averaged over about 0.1 eV, is highest (1.44) at +0.85 eV. Within 1.5 eV of the Fermi level it is lowest (0.060) at −1.30 eV.", "The remaining notes are on the crystal's structure and ground state.", "The magnetic order is undecided, since the lowest states are too close to rank with confidence. DFT often gives a metal weak moments that the real one lacks, so this one's may not be real."]}, "run_times": {"this_property": ["Our DFT code, r²SCAN single point with density of states (14 atoms, 245 k-points, 1,296-point k-mesh for the density of states, spin-polarised): 70 s on 16 vCPUs (AMD EPYC)."]}}